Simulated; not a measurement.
{"formula": "KPb2MnBr8", "space_group": "P2/m", "property": "relaxed structure and formation energy", "method": {"name": "r²SCAN+U+rVV10 (U = 1.7 eV on Mn)", "program": "dft", "known_error": "On oxides and halides with a U in our tests, it missed measured formation enthalpies by 0.03 eV per atom and volumes by 2% on average. Its competing phases and elements may have used any of our builds. Put on one zero, their energies agreed within 0.13 meV per atom in nine of ten, but about one magnetic run in fifty ended in another state."}, "notes": ["A learned potential took the relaxation's first steps, and DFT finished it. No distortion of lower symmetry was looked for, except any that an order of spins or orbitals brings, so the crystal may be unstable against one.", "The values with spin–orbit coupling rest on a further run, with no atom moved and the spins started along c. All the others leave it out. In our tests on four compounds of Pb, formation energies lay 0.12 eV per atom below measured enthalpies on average without the coupling, and 0.03 below with it.", "The hull is built from a list of measured and predicted phases of these elements, in the same method. Most of those were relaxed by a learned potential and then loosely by DFT, which in a few left the potential's cell as it was.", "The energies of the metals with a U, and of O₂, F₂ and Cl₂, each have a shift that is fitted to measured formation enthalpies.", "The states at the Fermi level are averaged over about 0.1 eV.", "A label such as Br1 counts that element's sites, in the structure's order.", "The formation energy is relative to bcc K, fcc Pb, Mn's fitted energy and solid Br₂.", "Our list of phases has no other structure of this formula, so none was compared.", "r²SCAN+U+rVV10 can choose the wrong magnetic order, or give one to a crystal that really has none."], "caution": "Some of these results are doubtful; see the notes after them.", "values": {"formation_energy_eV_per_atom": -1.089, "energy_above_hull_meV_per_atom": 98, "band_gap_eV": 0.0, "states_at_fermi_level_per_eV_per_atom": 0.32, "unenhanced_sommerfeld_coefficient_mJ_per_K2_per_mol_of_atoms": 0.75, "density_g_per_cm3": 4.75, "volume_Å3_per_atom": 33.44, "magnetic_order": "antiferromagnetic", "kind_of_order_is_decided_in_this_method": false, "net_moment_μB_per_formula_unit": 0.0, "formation_energy_with_spin_orbit_eV_per_atom": -1.044, "band_gap_with_spin_orbit_eV": 0.0, "states_at_fermi_level_with_spin_orbit_per_eV_per_atom": 0.33, "dimensions_of_bonding": 3, "is_polar": false, "nearest_neighbours_Å": {"Mn–Br": 2.59, "Pb–Br": 2.95, "K–Br": 3.12}, "neighbours": {"K": "6 Br (2 at 3.12 and 4 at 3.17 Å) [KBr₆ octahedron, angles 70 to 110°]", "Pb": "6 Br (2 at 2.95, 2 at 2.96 and 2 at 3.04 Å) [PbBr₆ octahedron, angles 77 to 97°]", "Mn": "6 Br (4 at 2.59 and 2 at 2.75 Å) [MnBr₆ octahedron]", "Br1": "2 Pb at 2.95 Å and 1 K at 3.12 Å", "Br2": "1 Mn at 2.75 Å and 2 Pb at 3.04 Å", "Br3": "1 Mn at 2.59 Å, 1 Pb at 2.96 Å and 1 K at 3.17 Å"}, "lowest_mixture_of_other_formulas": [{"formula": "KPb2Br5", "space_group": "P2_1/c", "share_of_atoms": 0.333, "formation_energy_eV_per_atom": -1.308, "structure_is_from": "the Materials Project"}, {"formula": "MnBr2", "space_group": "P-3m1", "share_of_atoms": 0.25, "formation_energy_eV_per_atom": -1.259, "structure_is_from": "the Materials Project"}, {"formula": "PbBr2", "space_group": "Pnma", "share_of_atoms": 0.25, "formation_energy_eV_per_atom": -1.055, "structure_is_from": "the Materials Project"}, {"formula": "KBr3", "space_group": "Pnma", "share_of_atoms": 0.167, "formation_energy_eV_per_atom": -1.036, "structure_is_by_analogy": true}], "energy_above_that_mixture_meV_per_atom": 98}, "structure": {"cell": {"a": 6.559, "b": 8.894, "c": 6.883, "beta": 92.07}, "sites": [["K", "1a", 0, 0, 0], ["Pb", "2l", 0.5, 0.2603, 0.5], ["Mn", "1b", 0, 0.5, 0], ["Br", "2m", 0.262, 0, 0.6303], ["Br", "2n", 0.2303, 0.5, 0.6741], ["Br", "4o", 0.238, 0.2925, 0.1426]], "relaxed_in": "r²SCAN+U+rVV10 (U = 1.7 eV on Mn)", "before_relaxation": {"source": "a calculated one from the Alexandria database", "space_group": "P2/m", "cell": {"a": 6.672, "b": 9.006, "c": 7.192, "beta": 93.19}, "sites": [["K", "1a", 0, 0, 0], ["Pb", "2l", 0.5, 0.2649, 0.5], ["Mn", "1b", 0, 0.5, 0], ["Br", "2m", 0.285, 0, 0.6546], ["Br", "2n", 0.238, 0.5, 0.6743], ["Br", "4o", 0.2225, 0.3053, 0.138]]}}, "notes_on_the_results": {"notes": ["Through its 6 Br, Pb shares edges with 2 Pb, and corners with 4 Mn. Through its 6 Br, Mn shares corners with 8 Pb. That count leaves out K.", "The magnetic order is undecided, since the lowest states are too close to rank with confidence.", "Occupations of the d shells' natural orbitals, out of 1 for each spin, with U = 1.7 eV on Mn: Mn, majority 1.00 × 3, 0.97, 0.91 and minority 0.14, 0.11, 0.04, 0.03 × 2.", "The electrons with a U may settle in several states, and this is the lowest that a search found in this cell.", "Its Fermi level lies about 0.5 eV below a gap of about 2.9 eV, with 2 holes between them for every 24 atoms.", "The crystal comes out as a metal with its U, which suits insulators: a U favours moments, and an order of charges or orbitals that would open a gap can be missed."]}, "run_times": {"relaxation_and_ground_state": ["The learned potential PET-OMat, first guess at the structure, which DFT may not use (12 atoms): 13 s on 4 vCPUs (Intel Xeon).", "r²SCAN+U+rVV10 single point, 2 runs (12 atoms, 24 k-points, spin-polarised): 20 to 23 s each on 4 vCPUs (Intel Xeon).", "r²SCAN+U+rVV10 single point, 20 runs (spin-polarised): from 10 s (12 atoms, 48 k-points, light settings) to 71 s (48 atoms, 56 k-points) on 16 vCPUs (Intel Xeon), summing to 6.5 min.", "r²SCAN+U+rVV10 search for the lowest filling of the orbitals, 2 runs (spin-polarised, light settings): 34 s (12 atoms, 8 k-points) and 73 s (24 atoms, 6 k-points) on 4 vCPUs (Intel Xeon).", "r²SCAN+U+rVV10 relaxation (12 atoms, 96 k-points, spin-polarised, 10 steps): 46 s on 16 vCPUs (Intel Xeon).", "r²SCAN+U+rVV10 single point with band energies (24 atoms, 112 k-points, bands at 124 k-points, spin-polarised): 3.2 min on 16 vCPUs (Intel Xeon).", "r²SCAN+U+rVV10 single point with density of states (24 atoms, 30 k-points, 240-point k-mesh for the density of states, spin-polarised): 53 s on 16 vCPUs (Intel Xeon).", "r²SCAN+U+rVV10+SOC single point with density of states (24 atoms, 30 k-points, 240-point k-mesh for the density of states): 3.8 min on 16 vCPUs (Intel Xeon).", "Together these used 4.2 vCPU-hours."]}}